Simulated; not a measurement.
{"property": "capture of carriers at a defect's level", "host": "wurtzite ZnO", "formula": "ZnO", "space_group": "P6_3mc", "defect": "Cu on a site of Zn next to Na on a site of Zn", "symbol": "Cu_Zn–Na_Zn", "level": "(0/-1)", "series": ["Capture at the levels of Cu_Zn–Na_Zn in wurtzite ZnO", "Capture at the (0/-1) level of Cu_Zn in wurtzite ZnO, alone and with a neighbouring defect", "Capture at the (0/-1) level of Na_Zn in wurtzite ZnO, alone and with a neighbouring defect"], "method": "Every value is calculated by DFT, and not measured, in our plane-wave PAW DFT code. Each is under its method's name: the screened hybrid HSE06; DD-r²SCAN, which is r²SCAN with a share of 1/ε∞ = 0.229 of unscreened exact exchange; the middle-range hybrid HISS; or plain r²SCAN, whose gap is too narrow. The cell has 140 sites, on r²SCAN's lattice, with one mean-value k-point and smooth cutoffs centred on 510 eV (HSE06 and HISS) and 540 eV (DD-r²SCAN and r²SCAN). Each charge's start came from a search of many sites, shapes and spins in r²SCAN and HSE06, on an earlier build. HSE06 relaxed those starts. To find two states that a downhill path joins, one charge's structure is then given the other charge and relaxed. Each method relaxed both states at those spins, and followed each along the line through the minima, with closed shells kept unpolarised. Lower electronic states were searched for at both minima's structures, and not at the other points. The points take a looser SCF tolerance than the default, which moved a test's energy by under 0.2 meV. Where the carrier leaves its orbital on the defect, the difference of the two curves is extended as a straight line. Levels have Kumagai and Oba's correction (Phys. Rev. B 89, 195205), and count from that method's own band edges. The ions beyond the cell are added, as a second vibration that a point charge displaces, to the relaxation energies, Huang–Rhys factors, light, barriers and cross-sections. Cross-sections follow Alkauskas, Yan and Van de Walle (Phys. Rev. B 90, 075202), on each method's anharmonic curves. All take HSE06's electron–phonon coupling with the bands within 26 meV of the edge, uncorrected for the cell's charge, and a point charge's Sommerfeld factor at HSE06's harmonic mean mass. That analysis is by our own code. There is no spin–orbit coupling, dispersion term, vibrational entropy or narrowing of the gap by vibrations.", "lab_check": {"result": "This kind missed most of the marks that were set before it was compared with measurements. Only its levels passed. The figures are HSE06's, mostly for Si, Ge and GaN, and no gate oxide or silicon nitride was checked.", "levels": "Passed in HSE06 and DD-r²SCAN, and missed in the other two. 55 of 57 were found, and missed by 0.13 eV on average (10% of the gap), and by up to 0.67. DD-r²SCAN's missed by 0.13, HISS's by 0.18 and r²SCAN's by 0.28. Differences within a host missed by 0.14 eV, which is 90% of their mean size, though those over 0.2 eV had the right sign in 93% of pairs. The only three in oxides (Ga₂O₃ and ZnO) were all about 0.4 eV too shallow (34 to 71% of their depth). HSE06's gaps of GaN and AlN are 8% too narrow, and the other hybrids' 5 to 16% too wide. Oxides' gaps may be further off.", "relaxation_energies": "Missed. 20 were too large by 0.17 eV on average (53% of the measured mean), as an offset and not a factor, and the other hybrids' were larger still. In GaN about 0.07 eV of that comes from how the measured ones are defined. Changes within a host were good to 28%, and those over 0.1 eV had the right sign in 96% of pairs. Ten phonon energies were 37% too low, largely as they leave out the ions beyond the cell.", "light": "Missed. All 16 energies were too low, by 0.45 eV on average (17%; DD-r²SCAN's missed by 12% and HISS's by 11%) and by up to 1.3 in ZnO, though changes over 0.2 eV within a host all had the right sign. Ten widths in GaN were within 11% on average, but their order was unreliable.", "cross_sections": "Missed badly. 30 of 44 got a value. The 16 that release under three times their relaxation energy were off by a median factor of 10, and by up to 10⁵. The other 14 were off by a median factor of about 6,000, and by up to 10¹⁰ or more, nearly all too low, as were all 7 at attractive centres.", "barriers": "Missed. The cross-sections' own had a value for only 11, which missed by 0.02 eV on average, or as much as their size. Of the 16 classical barriers on the curves, 8 were under 0.1 eV, and the rest were 0.12 to 2.3 eV. So a high barrier or a small cross-section here doesn't show that the real capture is slow."}, "known_error": "A random sample, of 69 levels of 25 defects, was repeated in HSE06 in a cell about twice as large, at one k-point. In gaps over 2 eV the levels moved by 0.3% of the gap on average, the relaxation energies by 1.5% of their mean and the barriers by 5% of theirs. In narrower gaps those were 1.3%, 7% and 27%, the last mostly in a few cases. Cross-sections typically moved under twofold, but at worst by over 10⁵ (in Ge). By the later, fuller set of those repeats, about one in nine distances between the minima, and one in seven Huang–Rhys factors, moved by 10% or more. Searching 26 crossings in all coordinates changed their barriers by about 20% of their mean, and lowered 5 by over 0.1 eV. In a small cell, VASP's HSE06 repeated 172 sums of the two relaxation energies to 0.3% of their mean in the wider gaps, and to 0.5% in the narrower. In one more it ended in another electronic state, and was 55% higher. A barrier that rests on an extended curve is rough. Searching 61 defects again, with three times the random moves, found a lower state at 7 of their 183 stable charges (4%).", "definitions": "Q is the mass-weighted distance along the straight line from the higher charge's minimum (x = 0) to the lower's (x = 1). A charge's relaxation energy is its energy at the other's structure above its own minimum. Its phonon energy is from the cell's curvature along Q about that minimum, and its Huang–Rhys factor counts the phonons in its relaxation. A barrier on the curves is the least classical energy at which the two states meet, with the carrier at its band's edge. Tunnelling or a crossing off the line can make a real activation energy far lower, and a repulsive centre's field adds to it. Marcus's is (released − λ)²/4λ, for the mean relaxation energy λ, where the two are within twofold. A capture is inverted if it releases more than the final charge's relaxation energy. Light's energies are vertical ones, between the level and that band's edge. They're given where they lie in the gap and both charges keep the carrier on the defect, and don't show that it glows. A width is at half height, for a Gaussian. It takes one vibration along the line for all those in the cell, and so is narrower than they would give wherever soft and stiff ones both take part. A cross-section is for direct capture by many phonons alone, into one final structure, and is the coefficient over √(3kT/m), with the density-of-states mass. It leaves out capture through excited or hydrogen-like states, other vibrations, Auger capture and light, so a real one can be far larger. The carrier is taken to be in its band, though many oxides trap holes by themselves. A host's atom between the sites, with an empty site beside it, has sometimes just swung aside by about 1 Å, with its bonds whole. A small v is a vacancy.", "band_gap_eV": {"HSE06": 2.54, "DD-r²SCAN": 3.35, "HISS": 3.46, "r²SCAN": 1.26}, "level_above_valence_band_eV": {"HSE06": 0.69, "DD-r²SCAN": 1.09, "HISS": 0.81, "r²SCAN": 0.43}, "distance_between_the_minima_u½Å": {"HSE06": 1.56, "DD-r²SCAN": 1.55, "HISS": 1.59, "r²SCAN": 1.31}, "longest_move_of_an_atom_Å": {"HSE06": 0.13, "DD-r²SCAN": 0.13, "HISS": 0.14, "r²SCAN": 0.08}, "part_of_each_relaxation_energy_from_ions_beyond_the_cell_eV": 0.21, "states": [{"charge": 0, "net_spin_μB": 2, "structure_in_HSE06": "One Cu lies on a 4-fold site of Zn, with 4 O at 1.84 to 1.93 Å. One Na lies on a 4-fold site of Zn, with 4 O at 2.17 to 2.25 Å. Those two atoms are 3.17 Å apart.", "relaxation_is_a_rough_one_from_an_extended_curve_in": "HSE06 and r²SCAN", "relaxation_energy_eV": {"HSE06": 0.63, "DD-r²SCAN": 0.71, "HISS": 0.76, "r²SCAN": 0.36}, "phonon_energy_meV": {"HSE06": 40, "DD-r²SCAN": 44, "HISS": 45, "r²SCAN": 28}, "Huang_Rhys_factor": {"HSE06": 14.0, "DD-r²SCAN": 14.0, "HISS": 15.0, "r²SCAN": 8.2}}, {"charge": -1, "net_spin_μB": 1, "structure_in_HSE06": "One Cu lies on a 4-fold site of Zn, with 4 O at 1.86 to 2.00 Å. One Na lies on a 4-fold site of Zn, with 4 O at 2.18 to 2.22 Å. Those two atoms are 3.12 Å apart.", "relaxation_energy_eV": {"HSE06": 0.73, "DD-r²SCAN": 0.8, "HISS": 0.86, "r²SCAN": 0.44}, "phonon_energy_meV": {"HSE06": 41, "DD-r²SCAN": 44, "HISS": 45, "r²SCAN": 33}, "Huang_Rhys_factor": {"HSE06": 16.0, "DD-r²SCAN": 16.0, "HISS": 17.0, "r²SCAN": 10.0}}], "electron_capture": {"reaction": "Cu_Zn–Na_Zn(0) + e⁻ → Cu_Zn–Na_Zn(-1)", "centre": "neutral", "energy_released_eV": {"HSE06": 1.86, "DD-r²SCAN": 2.26, "HISS": 2.66, "r²SCAN": 0.82}, "barrier_rests_on_an_extended_curve_in": "HISS", "barrier_on_the_curves_eV": {"r²SCAN": 0.07}, "Marcus's_barrier_eV": {"HSE06": 0.51, "DD-r²SCAN": 0.75, "HISS": 1.04, "r²SCAN": 0.11}, "emitted_light_eV": {"HSE06": 1.13, "DD-r²SCAN": 1.46, "HISS": 1.79, "r²SCAN": 0.38}, "its_width_at_0_K_eV": {"HSE06": 0.46, "DD-r²SCAN": 0.49, "HISS": 0.51}, "absorbed_light_that_frees_the_carrier_eV": {"DD-r²SCAN": 2.97, "HISS": 3.42}, "doubts_on_the_cross_section": "The coupling along the line is very weak, as it is where symmetry forbids it, so other vibrations, or a band just past the edge, may carry the capture.", "direct_multiphonon_cross_section_at_300_K_cm²": {"HSE06": 2.3e-22, "DD-r²SCAN": 4.7e-24, "HISS": "under 1e-24", "r²SCAN": 1.6e-19}, "in_HSE06": {"coupling_eV_per_u½Å": 0.0016, "coupling_taken_at": "Cu_Zn–Na_Zn(0)", "Sommerfeld_factor_at_300_K": 1.0, "coefficient_at_300_K_cm³_per_s": 5.3e-15, "cross_section_cm²": {"150 K": 5.4e-23, "450 K": 1e-21}, "its_activation_energy_near_300_K_eV": 0.08}}, "hole_capture": {"reaction": "Cu_Zn–Na_Zn(-1) + h⁺ → Cu_Zn–Na_Zn(0)", "centre": "attractive", "energy_released_eV": {"HSE06": 0.69, "DD-r²SCAN": 1.09, "HISS": 0.81, "r²SCAN": 0.43}, "barrier_rests_on_an_extended_curve_in": "HSE06, DD-r²SCAN, HISS and r²SCAN", "barrier_on_the_curves_eV": {"HSE06": 0.0, "DD-r²SCAN": 0.07, "HISS": 0.0, "r²SCAN": 0.0}, "Marcus's_barrier_eV": {"HSE06": 0.0, "DD-r²SCAN": 0.04, "HISS": 0.0, "r²SCAN": 0.0}, "emitted_light_eV": {"DD-r²SCAN": 0.38}, "absorbed_light_that_frees_the_carrier_eV": {"HSE06": 1.41, "DD-r²SCAN": 1.89, "HISS": 1.67, "r²SCAN": 0.87}, "doubts_on_the_cross_section": "A value over 2.5e-14 cm² passes what s-wave scattering allows at 300 K, so it only shows that the capture is very fast.", "direct_multiphonon_cross_section_at_300_K_cm²": {"HSE06": 4.5e-13, "DD-r²SCAN": 1.1e-13, "HISS": 4.5e-13, "r²SCAN": 4e-13}, "its_range_among_the_hybrids_in_decades": 0.6, "in_HSE06": {"coupling_eV_per_u½Å": 0.058, "coupling_taken_at": "Cu_Zn–Na_Zn(0)", "Sommerfeld_factor_at_300_K": 15.0, "coefficient_at_300_K_cm³_per_s": 4e-06, "cross_section_cm²": {"150 K": 9.8e-13, "450 K": 2.7e-13}, "its_activation_energy_near_300_K_eV": -0.03}}, "agreement_between_methods": {"the_level_lies": {"in the gap's lower half": "HSE06, DD-r²SCAN, HISS and r²SCAN"}, "the_lower_barrier_on_the_curves_is": {"the hole's": "HSE06, DD-r²SCAN, HISS and r²SCAN"}, "the_electron's_capture_is": {"inverted": "HSE06, DD-r²SCAN, HISS and r²SCAN"}, "the_hole's_capture_is": {"inverted": "HSE06, DD-r²SCAN, HISS and r²SCAN"}, "range_of_λ_among_the_hybrids_as_percent_of_its_mean": 17}, "atoms_in_HSE06": {"orbital_that_takes_the_carrier": "By Löwdin's projections at x = 0.5 and one k-point, which can make like atoms differ, it has 46% on Cu1 (mostly d), 17% on O3 (mostly p) and 17% on O2 (mostly p), and 2% on the half of the atoms that is furthest from the defect.", "bonds_and_near_distances_that_change_most_Å_from_0_to_-1": ["O2–O3 3.06 → 3.31", "O1–O2 2.92 → 3.05", "O1–O3 2.93 → 3.04", "O2–Cu1 1.886 → 2.001", "O3–Cu1 1.887 → 1.999", "Zn2–O2 2.038 → 1.954", "Zn3–O3 2.038 → 1.955", "O4–Cu1 1.926 → 1.999", "Zn1–O2 2.035 → 1.970"], "columns": "atom | place at x = 0, in Å from the defect's middle | move to x = 1, in Å | moments at x = 0 and 1, in μB | Bader charges likewise", "nearest_atoms": ["Cu1 | 0.78 0.45 -1.30 | 0.02 0.01 0.04 | 1.02 0.78 | 1.39 1.21", "Na1 | -0.78 -0.45 1.30 | 0.02 0.01 -0.02 | 0.00 0.00 | 0.86 0.85", "O1 | 1.04 0.60 0.51 | 0.02 0.02 0.06 | 0.28 0.10 | -1.17 -1.28", "O2 | 2.36 -0.40 -1.90 | 0.07 -0.10 -0.02 | 0.23 0.04 | -1.19 -1.29", "O3 | 0.82 2.24 -1.90 | -0.05 0.12 -0.01 | 0.23 0.04 | -1.18 -1.29", "O4 | -0.79 -0.45 -1.94 | -0.03 -0.02 -0.02 | 0.09 0.02 | -1.28 -1.31", "O5 | -2.58 0.56 0.62 | 0.00 0.00 0.00 | 0.00 0.00 | -1.33 -1.33", "O6 | -0.81 -2.51 0.61 | 0.00 -0.01 0.00 | 0.00 0.00 | -1.33 -1.33", "O7 | -0.80 -0.46 3.49 | 0.00 0.00 0.00 | 0.00 0.00 | -1.33 -1.33", "Zn1 | 2.41 -0.45 -3.93 | 0.00 -0.01 0.05 | 0.01 0.00 | 1.31 1.30", "Zn2 | 2.40 -2.34 -1.28 | 0.01 -0.01 0.00 | 0.01 0.00 | 1.31 1.30", "Zn3 | -0.83 3.25 -1.28 | 0.00 0.02 0.00 | 0.01 0.00 | 1.31 1.30"]}, "curves_in_HSE06": {"columns": "x | Q in u½Å | the cell's energy in eV above its own minimum, of Cu_Zn–Na_Zn(0) | of Cu_Zn–Na_Zn(-1). Brackets mark a point that the curve leaves out, as one charge's electrons are changing their state there or before it, and a dash one that wasn't obtained.", "points": ["-2.14 | -3.33 | 2.621 | –", "-1.61 | -2.51 | 1.419 | (3.683)", "-1.09 | -1.70 | 0.618 | 2.368", "-0.56 | -0.87 | 0.153 | 1.285", "0.00 | 0.00 | 0.000 | 0.519", "0.25 | 0.39 | 0.029 | 0.289", "0.50 | 0.78 | 0.112 | 0.127", "0.75 | 1.17 | 0.243 | 0.032", "1.00 | 1.56 | (0.393) | 0.000", "1.53 | 2.38 | (0.616) | 0.135", "2.11 | 3.29 | – | 0.593", "2.72 | 4.24 | – | 1.392", "3.37 | 5.25 | – | 2.591"]}, "host_crystal": {"primitive_cell_Å": ["3.2354 0.0000 0.0000", "-1.6177 2.8020 0.0000", "0.0000 0.0000 5.2115"], "supercell_matrix": [[2, 4, -1], [1, -3, -1], [-4, -3, -1]], "nearest_image_Å": 12.4, "means_over_directions_in_r²SCAN": {"optical_permittivity": 4.36, "static_permittivity": 9.08, "mean_longitudinal_optical_phonon_meV": 70}, "masses_of_one_band_and_valley_in_HSE06": {"electron": {"density_of_states": 0.25, "harmonic_mean": 0.25}, "hole": {"density_of_states": 1.7, "harmonic_mean": 0.7}}}, "notes_on_the_results": {"notes_with_values_in_HSE06_unless_they_name_another_method": ["In HISS a second electron changes its orbital between the two states, so a real capture probably passes through an excited state."]}, "run_times": ["HSE06 relaxation and search for lower electronic states in our DFT code, 3 runs (140 atoms): 35 to 58 s each on one H100.", "HSE06 in our DFT code: both charges' relaxations, the points of both curves, and the searches for lower electronic states (140 atoms): 260 s on one H100.", "HSE06 relaxation of the perfect supercell, and band edges in the primitive cell, in our DFT code (140 atoms): 13 s on one H200.", "HSE06 electron–phonon couplings with the band edges in our DFT code (140 atoms): 161 s on one H100.", "DD-r²SCAN in our DFT code: both charges' relaxations, the points of both curves, and the searches for lower electronic states (140 atoms): 366 s on one H100.", "DD-r²SCAN relaxation of the perfect supercell, and band edges in the primitive cell, in our DFT code (140 atoms): 17 s on one H200.", "HISS in our DFT code: both charges' relaxations, the points of both curves, and the searches for lower electronic states (140 atoms): 345 s on one H100.", "HISS relaxation of the perfect supercell, and band edges in the primitive cell, in our DFT code (140 atoms): 26 s on one H200.", "r²SCAN in our DFT code: both charges' relaxations, the points of both curves, and the searches for lower electronic states (140 atoms): 1,107 s on 32 vCPUs (Intel Xeon 6975P-C).", "r²SCAN relaxation of the perfect supercell, and band edges in the primitive cell, in our DFT code (140 atoms): 12 s on 32 vCPUs (AMD EPYC)."]}